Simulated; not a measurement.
{"formula": "Ta5Ge", "space_group": "Cmmm", "property": "Bader charges", "method": {"name": "r²SCAN, with Bader's analysis of the density", "program": "our DFT code", "known_error": "In our tests on over 100 crystals, our DFT code's and VASP's mean charges of an element differed by 0.01 e in the median, and by about 0.3 e at most, in perchlorates, where our DFT code's match a calculation with all the electrons."}, "notes": ["Sites are numbered by element in the order of the structure's list, and are given only where an element's atoms differ by 0.05 e or more.", "A Bader charge is not an oxidation state: in a salt it's usually smaller, and in an alloy it also counts how the atoms share the space.", "Our own script averages the atoms' charges, and gives any maximum of the density on a bond between two like atoms of a non-metal or metalloid to those atoms.", "Electrons between the atoms, as in an electride, count as an atom's unless the density has a maximum there.", "The values leave out spin–orbit coupling."], "structure": {"cell": {"a": 4.49, "b": 13.45, "c": 3.472}, "sites": [["Ta", "2a", 0, 0, 0], ["Ta", "4i", 0, 0.3351, 0], ["Ta", "4j", 0, 0.162, 0.5], ["Ge", "2c", 0.5, 0, 0.5]], "relaxed_in": "r²SCAN", "starting_structure": "a calculated one from the Alexandria database"}, "values": {"mean_charges_e": {"Ta": 0.22, "Ge": -1.09}, "charges_of_unlike_sites_e": {"Ta1": 0.33, "Ta2": 0.26, "Ta3": 0.12}, "mean_basin_volumes_Å3": {"Ta": 17.2, "Ge": 18.8}}, "ground_state": {"method": "r²SCAN", "program": "our DFT code", "energy_above_hull_meV_per_atom": 104, "magnetic_order": "none"}, "run_times": {"this_property": ["Our DFT code, r²SCAN single point with Bader charges (6 atoms, 864 k-points): 45 s on 4 vCPUs (AMD EPYC)."]}}